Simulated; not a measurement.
{"formula": "K2GdF5", "space_group": "Pnma", "property": "refractive index and optical absorption", "method": {"name": "r²SCAN by independent particles, moved to HSE06's gap, without excitons, local fields, phonons or spin–orbit coupling", "program": "dft", "known_error": "We have no test on magnets, and in our tests on 54 other crystals with direct gaps over 1.2 eV, it missed the refractive index measured below the gap by 3% on average."}, "notes": ["In a magnet one shift for all transitions is crude, and those within an ion's own shell, which colour many such crystals, are missing. r²SCAN misplaces the f levels of Gd, so the transitions from or to them are unreliable.", "The onsets rest on HSE06's gap, which is too narrow in such halides, and leave out excitons, which lower a real edge and so take back part of that error. In our tests on five, that gap lay from 1.5 eV under the measured edge of absorption to 0.3 above it.", "Coordinates of k are in the reciprocal axes of the conventional cell.", "The remaining notes are on the crystal's structure and ground state.", "The gap of a halide in r²SCAN is typically 25 to 35% too narrow, by our tests.", "r²SCAN can choose the wrong magnetic order, or give one to a crystal that really has none."], "caution": "The crystal's structure or ground state is in some doubt; see the notes after the results.", "structure": {"cell": {"a": 10.749, "b": 7.357, "c": 6.59}, "sites": [["K", "8d", 0.1711, 0.0035, 0.0341], ["Gd", "4c", 0.0034, 0.25, 0.5665], ["F", "4c", 0.0111, 0.25, 0.9037], ["F", "4c", 0.17, 0.25, 0.3652], ["F", "4c", 0.303, 0.25, 0.8344], ["F", "8d", 0.079, 0.5343, 0.6493]], "relaxed_in": "r²SCAN", "starting_structure": "a calculated one from the Materials Project"}, "values": {"refractive_index_at_long_wavelengths": 1.44, "electronic_permittivity": 2.09, "refractive_index_at_589_nm": 1.45, "birefringence_at_long_wavelengths": 0.002, "birefringence_at_589_nm": 0.002, "abbe_number": 120, "onset_of_direct_absorption_at_1_per_μm_eV": 9.3, "onset_above_band_gap_eV": 0.28, "onset_of_direct_absorption_at_10_per_μm_eV": 9.77, "direct_absorption_at_589_nm_per_μm": 0, "efficiency_of_an_ideal_solar_cell_0.5_μm_thick_by_direct_absorption_percent": 0.0}, "ground_state": {"method": "r²SCAN", "program": "dft", "energy_above_hull_meV_per_atom": 0, "magnetic_order": "antiferromagnetic", "kind_of_order_is_decided_in_this_method": false}, "notes_on_the_results": {"notes": ["Every transition is moved up by 2.65 eV, which makes the least direct gap 9.02 eV, as in HSE06. That is also its band gap.", "The transition across r²SCAN's least direct gap, at the zone-boundary point k = (0, 0.5, 0.5), is forbidden or nearly so: its Kane energy 2|p|²/m is under 0.01 eV. The first transition at that point whose mean Kane energy is 1 eV or more lies 2.09 eV higher.", "The polarisations' onsets lie close together: their spread, from where one reaches 1 per μm to where all do, is 0.04 eV.", "Up to 16 eV, the mean ε₂, smoothed, has 5 peaks, of which the lowest in energy and the most prominent are 0.32 at 9.9 eV, 1.7 at 11.2 eV, 2.4 at 12.7 eV and 2.7 at 14.5 eV.", "The remaining notes are on the crystal's structure and ground state.", "The magnetic order is undecided, since the lowest states are too close to rank with confidence."]}, "run_times": {"this_property": ["HSE06 single point with band energies (32 atoms, 12 k-points, bands at 7 k-points, spin-polarised): 3.0 min on 16 vCPUs (AMD EPYC).", "r²SCAN single point with independent-particle optics, 2 runs (32 atoms, 90 k-points, spin-polarised): 2.7 min (1 k-point for the optics, 119 empty bands) and 28 min (162 empty bands) on 16 vCPUs (AMD EPYC).", "Together these used 9.1 vCPU-hours."]}}